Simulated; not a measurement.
{"formula": "CoPS", "space_group": "Pca2_1", "property": "large polarons", "method": {"name": "r²SCAN, by Fröhlich's model and Feynman's solution of it, from the band masses, the Born charges and the vibrations at Γ", "program": "dft", "known_error": "In our tests on six simple semiconductors and halides, the electrons' coupling lay within 20% of the value that follows from measurements in five (listed by Devreese, arXiv:cond-mat/0004497) and was half of it in CuCl (whose measured phonon we took from memory), and holes, edges of d or f bands and compounds of Pb, Bi or Po weren't tested."}, "notes": ["Masses are in electron masses, at the polar phonons' energy from each band edge, and α is the Fröhlich coupling. The model leaves out short-range forces, which can trap a carrier whatever its α.", "Here k is in the reciprocal vectors of the cell that is given.", "The remaining notes are on the crystal's structure and ground state.", "The gap in r²SCAN is typically 20 to 30% too narrow, by our tests."], "caution": "Some of these results are doubtful; see the notes after them.", "structure": {"cell": {"a": 5.401, "b": 5.422, "c": 5.39}, "sites": [["Co", "4a", 0.0044, 0.2464, 0], ["P", "4a", 0.1152, 0.1307, 0.3835], ["S", "4a", 0.1143, 0.6373, 0.1119]], "relaxed_in": "r²SCAN", "starting_structure": "a calculated one from the Open Quantum Materials Database"}, "values": {"electron_frohlich_coupling": 0.266, "electron_polaron_binding_meV": 14, "electron_polaron_mass_m_e": 2.4, "hole_frohlich_coupling": null, "hole_polaron_binding_meV": null, "hole_polaron_mass_m_e": null, "mean_longitudinal_polar_phonon_meV": 52}, "ground_state": {"method": "r²SCAN", "program": "dft", "energy_above_hull_meV_per_atom": 0, "magnetic_order": "none"}, "notes_on_the_results": {"notes": ["ε∞ is 16.68 and ε₀ is 20.3, and 1/ε∞ − 1/ε₀, as a mean over directions, is 0.0106. The longitudinal polar modes that screen most lie between 42 and 61 meV.", "Electrons, at a point near k = (0, 0.12, 0.03): the conductivity mass is 2.3, and α uses ⟨√m⟩² = 2.4. Summed over the polar modes, α is 0.27, and with a mean phonon of 52 meV the length √(ħ/2mω) is 5.5 Å. That is only a few atomic spacings, so the model's values are rough. The polaron is bound by 14.0 meV, and its mass is 2.4. Another valley at a point near k = (0.42, 0.5, 0.41), 0.12 eV further from the gap, is left out.", "Holes, at a point near k = (0.38, 0.01, 0.39): the conductivity mass is 0.54, and α uses ⟨√m⟩² = 0.56. Summed over the polar modes, α is 0.13, and with a mean phonon of 53 meV the length √(ħ/2mω) is 11.3 Å. The polaron is bound by 6.7 meV, and its mass is 0.55. None of these numbers for the holes counts as a value, since in r²SCAN another valley at a point near k = (0.39, 0.38, 0), or a flat stretch of the band, lies within 0.05 eV of their edge, and the model leaves that out.", "With so narrow a calculated gap, ε∞ and a light band's mass can be far off, and the polarons' values with them."]}, "run_times": {"this_property": ["r²SCAN DFPT Γ-point phonons, permittivity and Born charges with their ground state (12 atoms, 96 k-points, further k-points of its own for the field's response): 28 s on 16 vCPUs (AMD EPYC).", "r²SCAN single point with band energies, 2 runs (12 atoms, 54 k-points): 17 s (bands at 204 k-points) and 24 s (bands at 393 k-points) on 16 vCPUs (Intel Xeon).", "r²SCAN single point with band energies, 5 runs (12 atoms, 54 k-points): from 9 s (bands at 1 k-point) to 16 s (bands at 21 k-points) on 4 vCPUs (Intel Xeon), summing to 58 s.", "Together these used 22 vCPU-minutes."]}}